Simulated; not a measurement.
{"formula": "Cu2GeTe4", "space_group": "I-42m", "property": "plasma frequency and Fermi velocity", "method": {"name": "r²SCAN+rVV10", "program": "The DFT code and BoltzTraP2 26.3.1", "known_error": "In our tests on 28 metals, its plasma frequencies missed the measured ones by 13% in the median and were mostly too high, most of all in the magnets Fe and FeSn, at 1.7 and 2.6 times the measured."}, "notes": ["BoltzTraP2 interpolated the bands from 105 irreducible k-points. The sums over the Fermi surface are at 300 K, without spin–orbit coupling. The plasma frequency is Drude's, unscreened. All electrons are taken to have one mean free path λ, which isn't calculated. Correlations that make electrons heavier are left out."], "structure": {"cell": {"a": 5.877, "c": 11.064}, "sites": [["Cu", "4d", 0, 0.5, 0.25], ["Ge", "2a", 0, 0, 0], ["Te", "8i", 0.2304, 0.2304, 0.3774]], "relaxed_in": "r²SCAN+rVV10", "starting_structure": "a calculated one from the Alexandria database"}, "values": {"plasma_frequency_eV": 3.57, "rms_fermi_velocity_1e5_m_per_s": 4.86, "resistivity_times_mean_free_path_1e-16_ohm_m2": 20.5, "lowest_plasma_frequency_eV": 3.43, "highest_plasma_frequency_eV": 3.83, "resistivity_times_mean_free_path_along_best_axis_1e-16_ohm_m2": 18.5, "resistivity_times_mean_free_path_along_worst_axis_1e-16_ohm_m2": 21.6}, "ground_state": {"method": "r²SCAN+rVV10", "program": "dft", "energy_above_hull_meV_per_atom": 51, "magnetic_order": "none"}, "notes_on_the_results": {"notes": ["The plasma frequency is 3.43 eV in the ab plane and 3.83 along c, with a root mean square of 3.57. On their own k-mesh, these sums have 0.56 states per eV and atom at the Fermi level.", "The resistivity times λ is 21.6 × 10⁻¹⁶ Ω m² in the ab plane and 18.5 along c, with a harmonic mean of 20.5."]}, "run_times": {"this_property": ["r²SCAN+rVV10 single point with band energies (7 atoms, 245 k-points, bands at 50 k-points): 23 s on 4 vCPUs (Intel Xeon).", "r²SCAN+rVV10 single point with band energies, 2 runs (7 atoms, 245 k-points): 9 s (bands at 105 k-points) and 29 s (bands at 320 k-points) on 16 vCPUs.", "BoltzTraP2, band interpolation and Boltzmann transport, 2 runs (7 atoms, 4 bands): 6 s (105 irreducible k-points) and 7 s (50 irreducible k-points) on 4 vCPUs (AMD EPYC).", "Together these used 13 vCPU-minutes."]}}